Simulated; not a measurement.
{"formula": "Cu3PSe2S2", "space_group": "Pmn2_1", "property": "Seebeck coefficient against doping and temperature", "of": {"carriers": "holes"}, "method": {"name": "Boltzmann equation at a constant relaxation time, on HSE06's bands with spin–orbit coupling, as our own script fitted them to its levels and r²SCAN's", "program": "The DFT code and BoltzTraP2 26.3.1", "known_error": "In our tests on 16 doped crystals with gaps under 1 eV in r²SCAN, it missed 66 measured coefficients by 20 μV/K in the median, and nine in ten by under 70."}, "notes": ["BoltzTraP2 interpolated the bands from 275 k-points that symmetry leaves distinct, and misses further points near the edges by about 2 meV.", "Each mass is that of one parabolic band with as many holes and the same conductivity or Seebeck coefficient.", "The values without an axis are for grains of all orientations side by side.", "While one sign of carrier conducts, the coefficient depends on how the relaxation time changes with energy, and not on its length. The second set of values has scattering in proportion to the density of states, which in doped crystals missed measurements by more, nearly always falling short, and sometimes had the wrong sign.", "Doping only moves the Fermi level in the static crystal's bands, which is crude at 10²¹ per cm³. Phonon drag and polarons are left out, and whether the crystal can be so doped or so heated isn't calculated.", "The remaining notes are on the crystal's structure and ground state.", "r²SCAN puts Cu's and Ag's filled d levels too high, so such a compound's gap is typically 0.6 to 1.1 eV too narrow, and can close."], "caution": "Some of these results are doubtful; see the notes after them.", "values": {"net_doping_per_cm3": [1e+18, 1e+19, 1e+20, 1e+21], "seebeck_coefficient_microvolt_per_K": {"300 K": [505, 311, 150, 52], "600 K": [628, 431, 244, 102], "900 K": [697, 500, 306, 141]}, "seebeck_coefficient_with_scattering_by_density_of_states_microvolt_per_K": {"300 K": [421, 228, 74, 18], "600 K": [536, 340, 160, 44], "900 K": [607, 409, 220, 72]}, "seebeck_coefficient_by_axis_microvolt_per_K": {"a": {"300 K": [500, 307, 146, 49], "600 K": [622, 425, 239, 96], "900 K": [689, 492, 298, 131]}, "b": {"300 K": [496, 301, 131, 86], "600 K": [636, 439, 259, 150], "900 K": [738, 540, 351, 193]}, "c": {"300 K": [530, 337, 170, 50], "600 K": [645, 448, 257, 101], "900 K": [706, 509, 314, 142]}}, "conductivity_over_relaxation_time_1e18_per_ohm_m_s": {"300 K": [0.039, 0.38, 3.4, 25], "600 K": [0.031, 0.31, 3.0, 25], "900 K": [0.027, 0.27, 2.7, 23]}, "conductivity_over_relaxation_time_by_axis_1e18_per_ohm_m_s": {"a": {"300 K": [0.088, 0.86, 7.5, 53], "600 K": [0.068, 0.68, 6.4, 50], "900 K": [0.057, 0.57, 5.6, 46]}, "b": {"300 K": [0.01, 0.099, 0.83, 6.4], "600 K": [0.0077, 0.076, 0.72, 7.2], "900 K": [0.0075, 0.075, 0.74, 7.9]}, "c": {"300 K": [0.019, 0.19, 1.9, 17], "600 K": [0.018, 0.18, 1.8, 16], "900 K": [0.017, 0.17, 1.7, 15]}}, "undoped_seebeck_coefficient_microvolt_per_K": {"900 K": -53}, "undoped_seebeck_coefficient_with_scattering_by_density_of_states_microvolt_per_K": {"900 K": 112}, "undoped_seebeck_coefficient_by_axis_microvolt_per_K": {"a": {"900 K": 93}, "b": {"900 K": -56}, "c": {"900 K": -354}}, "undoped_conductivity_over_relaxation_time_1e18_per_ohm_m_s": {"900 K": 0.00064}, "undoped_conductivity_over_relaxation_time_by_axis_1e18_per_ohm_m_s": {"a": {"900 K": 0.0012}, "b": {"900 K": 0.00018}, "c": {"900 K": 0.00057}}, "undoped_carriers_of_each_sign_per_cm3": {"900 K": 1.1e+16}, "fermi_level_below_the_valence_band_top_eV": {"300 K": [-0.08, -0.02, 0.06, 0.23], "600 K": [-0.24, -0.12, 0.01, 0.21], "900 K": [-0.42, -0.24, -0.06, 0.18]}, "conductivity_mass_in_electron_masses": {"300 K": [0.72, 0.73, 0.83, 1.1], "600 K": [0.9, 0.9, 0.94, 1.1], "900 K": [1.0, 1.0, 1.1, 1.2]}, "seebeck_mass_in_electron_masses": {"300 K": [1.1, 1.1, 1.3, 1.8], "600 K": [1.4, 1.4, 1.5, 1.8], "900 K": [1.6, 1.6, 1.7, 1.9]}, "highest_power_factor_over_relaxation_time_1e10_W_per_m_K2_s": {"300 K": 8.2, "600 K": 26, "900 K": 45}, "doping_at_that_power_factor_per_cm3": {"300 K": 2e+20, "600 K": 1e+21, "900 K": 1e+21}, "seebeck_coefficient_at_that_power_factor_microvolt_per_K": {"300 K": 109, "600 K": 104, "900 K": 141}, "gap_of_these_bands_eV": 1.56}, "structure": {"cell": {"a": 7.371, "b": 6.509, "c": 6.238}, "sites": [["Cu", "2a", 0, 0.1721, 0], ["Cu", "4b", 0.2476, 0.3406, 0.4621], ["P", "2a", 0, 0.8188, 0.492], ["Se", "2a", 0, 0.1435, 0.6127], ["Se", "2a", 0, 0.8241, 0.1311], ["S", "4b", 0.2348, 0.6623, 0.6016]], "relaxed_in": "r²SCAN", "starting_structure": "a calculated one from the Materials Project"}, "ground_state": {"method": "r²SCAN", "program": "dft", "energy_above_hull_meV_per_atom": 19, "magnetic_order": "none"}, "notes_on_the_results": {"notes": ["The bands are r²SCAN's, corrected by a fit to HSE06's own levels at 38 k-points. Near the edges the fit misses a point that is left out of it by about 6 meV, on average.", "The bands have a gap of 1.56 eV, against a gap of 0.80 eV in r²SCAN with spin–orbit coupling.", "Within 0.3 eV of their top, the valence bands have maxima at Γ (one valley), at the zone-boundary point k = (0, 0.5, 0) (one valley, 0.07 eV lower), at Γ (one valley, 0.14 eV lower), at Γ (one valley, 0.22 eV lower) and further off at other points. Here k is in the reciprocal axes of the conventional cell. Valleys with a barrier of under 15 meV between them count as one.", "The undoped values hang on the gap, and the coefficient above all on the assumption that electrons and holes have the same relaxation time. At 900 K the two sets disagree even in its sign, so the bands alone don't settle it. At 900 K they hold only for a perfect crystal, since a real one's defects can outnumber so few carriers. At 300 and 600 K the gap is too wide for the sums to give them.", "The highest power factor is sought among the dopings of 10¹⁷ to 10²¹ per cm³ that give the coefficient the carriers' own sign, and leave the Fermi level within 0.5 eV of the gap. At 900 K it is still rising at one of those limits."]}, "run_times": {"this_property": ["r²SCAN+SOC single point with band energies, 10 runs (16 atoms, 72 k-points): from 26 s (bands at 8 k-points) to 70 s (bands at 53 k-points) on 16 vCPUs (AMD EPYC), summing to 8.1 min.", "Gaussian-process model of a hybrid's correction to the bands, 3 runs: 2 to 3 s each on 4 vCPUs (AMD EPYC), summing to 7 s.", "HSE06+SOC single point with band energies, 5 runs (16 atoms, 3×3×3 k-mesh, bands at 6 k-points, light settings): 2.1 to 2.7 min each on 32 vCPUs (AMD EPYC), summing to 12 min.", "BoltzTraP2, band interpolation and Boltzmann transport (16 atoms, 18 bands, 275 irreducible k-points): 14 s on 4 vCPUs (AMD EPYC).", "BoltzTraP2, band interpolation and search for valleys (16 atoms, 18 bands, 275 irreducible k-points): 9 s on 4 vCPUs (AMD EPYC).", "Together these used 8.8 vCPU-hours."]}}